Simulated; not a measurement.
{"formula": "C6H16GeI2P2", "space_group": "P-1", "property": "orbital make-up of the electronic states", "method": {"name": "r²SCAN+rVV10, with Löwdin's projections of the states", "program": "our DFT code", "known_error": "In our tests on 61 crystals, our DFT code and VASP agreed within 0.05 eV on a centre and 1 point on a share nine times in ten, but another choice of orbitals often changes a share by 10 to 60% of itself, and typically moves a centre by 0.1 eV, or by 0.3 for an early metal's d and 0.7 for a metal's p."}, "notes": ["Our DFT code projects the states on free atoms' orbitals, made orthogonal by Löwdin's method, and our own script averages over energy, so counts and shares are approximate.", "A shell's centre is the mean energy of the middle 80% of its filled states, over all its element's atoms, and its marks are the means around their 10% and 90% points. Its count includes its share of the bonds, so a formally empty shell has one too.", "Energies are from the valence-band top, and states are counted down to −12 eV, or −17 for Ge 4s, Ge 4p, C 2p, P 3p and I 5p. A shell may have gaps between its marks, so its centre is a mean and needn't be a level. Weight in a distant band can pull a mark far out, and the centre too.", "The shares of the highest filled and the lowest empty state are means over any states that are degenerate with them. Those within 0.3 eV can differ, since a flatter band nearby can outweigh that state.", "The rest of the states lies in shells that aren't named, such as most elements' outer s, or in no orbital, as between the atoms.", "These states are calculated without spin–orbit coupling, which would split I 5p.", "The remaining notes are on the crystal's structure and ground state.", "In a crystal of molecules, the gap in r²SCAN+rVV10 was typically 35 to 45% narrower than by G₀W₀ in our tests."], "structure": {"cell": {"a": 7.548, "b": 7.656, "c": 12.426, "alpha": 74.79, "beta": 81.24, "gamma": 73.4}, "sites": [["Ge", "2i", 0.1971, 0.2819, 0.1698], ["C", "2i", 0.0095, 0.8992, 0.3019], ["C", "2i", 0.1124, 0.9382, 0.6498], ["C", "2i", 0.241, 0.5386, 0.6745], ["C", "2i", 0.2872, 0.7047, 0.8469], ["C", "2i", 0.3381, 0.782, 0.1561], ["C", "2i", 0.3789, 0.8408, 0.3674], ["P", "2i", 0.1239, 0.7149, 0.7514], ["P", "2i", 0.2389, 0.9375, 0.2491], ["H", "2i", 0.0259, 0.7657, 0.3642], ["H", "2i", 0.0509, 0.1147, 0.7692], ["H", "2i", 0.0557, 0.9279, 0.5765], ["H", "2i", 0.1568, 0.5418, 0.6098], ["H", "2i", 0.2532, 0.9546, 0.624], ["H", "2i", 0.2428, 0.828, 0.8825], ["H", "2i", 0.2652, 0.4015, 0.7324], ["H", "2i", 0.2489, 0.8145, 0.0886], ["H", "2i", 0.2953, 0.5797, 0.9148], ["H", "2i", 0.3227, 0.9159, 0.4333], ["H", "2i", 0.3481, 0.6383, 0.2045], ["H", "2i", 0.3737, 0.5671, 0.6371], ["H", "2i", 0.382, 0.6925, 0.3979], ["H", "2i", 0.4226, 0.6995, 0.7996], ["H", "2i", 0.4757, 0.7985, 0.121], ["H", "2i", 0.4802, 0.1447, 0.6581], ["I", "2i", 0.1262, 0.2264, 0.9613], ["I", "2i", 0.2558, 0.3225, 0.4018]], "relaxed_in": "r²SCAN+rVV10", "starting_structure": "a measured one from the Crystallography Open Database"}, "values": {"filled_shells": {"Ge 4s": {"electrons_per_atom": 1.8, "centre_eV": -6.19, "lower_mark_eV": -10.7, "upper_mark_eV": -0.3}, "Ge 4p": {"electrons_per_atom": 2.2, "centre_eV": null, "lower_mark_eV": null, "upper_mark_eV": -0.9}, "C 2p": {"electrons_per_atom": 3.5, "centre_eV": null, "lower_mark_eV": null, "upper_mark_eV": -3.6}, "P 3p": {"electrons_per_atom": 2.8, "centre_eV": null, "lower_mark_eV": null, "upper_mark_eV": -1.9}, "H 1s": {"electrons_per_atom": 0.6, "centre_eV": -5.72, "lower_mark_eV": -8.7, "upper_mark_eV": -3.6}, "I 5p": {"electrons_per_atom": 5.5, "centre_eV": -1.09, "lower_mark_eV": -2.4, "upper_mark_eV": -0.4}}, "shares_within_0.3_eV_of_the_valence_band_top_percent": {"I 5p": 66, "Ge 4s": 14, "Ge 4p": 10, "P 3p": 4, "C 2p": 2, "H 1s": 1, "the rest": 2}, "shares_within_0.3_eV_of_the_conduction_band_bottom_percent": {"Ge 4p": 38, "I 5p": 19, "P 3p": 11, "C 2p": 7, "H 1s": 6, "the rest": 19}, "shares_of_the_highest_filled_state_percent": {"I 5p": 65, "Ge 4s": 15, "Ge 4p": 11, "P 3p": 4, "C 2p": 2, "H 1s": 1, "the rest": 2}, "shares_of_the_lowest_empty_state_percent": {"Ge 4p": 35, "I 5p": 16, "P 3p": 12, "H 1s": 8, "C 2p": 7, "the rest": 22}}, "ground_state": {"method": "r²SCAN+rVV10", "program": "our DFT code", "energy_above_hull_meV_per_atom": 24, "magnetic_order": "none"}, "notes_on_the_results": {"notes": ["Part of Ge 4p lies far down, among the s bands, which pull its lower mark down to −8.6 eV, and can pull its centre too, which comes out at −2.58 eV, so neither is given as a value.", "Part of C 2p lies far down, among the s bands, which pull its lower mark down to −8.5 eV, and can pull its centre too, which comes out at −5.60 eV, so neither is given as a value.", "Part of P 3p lies far down, among the s bands, which pull its lower mark down to −13.0 eV, and can pull its centre too, which comes out at −5.53 eV, so neither is given as a value."]}, "run_times": {"this_property": ["Our DFT code, r²SCAN+rVV10 single point with density of states (54 atoms, 48 k-points, 320-point k-mesh for the density of states): 2.0 min on 16 vCPUs (AMD EPYC)."]}}